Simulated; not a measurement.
{"formula": "CaAg10Ga2", "space_group": "Fmmm", "property": "electric field gradients and quadrupole couplings", "method": {"name": "r²SCAN", "program": "dft", "known_error": "In our tests on 74 crystals, 83 quadrupole couplings of various elements lay typically 10% from the measured ones, and within 25% four times in five, though small ones can be far off."}, "caution": "Some of these results are doubtful; see the notes after them.", "values": {"sites": null}, "structure": {"cell": {"a": 5.345, "b": 13.37, "c": 13.417}, "sites": [["Ca", "4a", 0, 0, 0], ["Ag", "8e", 0.25, 0.25, 0], ["Ag", "16m", 0, 0.1065, 0.3892], ["Ag", "16m", 0, 0.1739, 0.177], ["Ga", "8d", 0.25, 0, 0.25]], "relaxed_in": "r²SCAN", "starting_structure": "a calculated one from the Alexandria database"}, "ground_state": {"method": "r²SCAN", "program": "dft", "energy_above_hull_meV_per_atom": 54, "magnetic_order": "none"}, "notes_on_the_results": {"notes": ["The gradients are for atoms at rest. Vzz is the tensor's principal value of largest size, in 10²¹ V/m², and η its asymmetry. C_Q is the size of eQVzz/h, for ⁶⁹Ga, which has spin 3/2 and Q = +171 mb (Stone, IAEA, INDC(NDS)-0833, 2021). A site's number counts its element's sites in the structure's order. None is given as a value, since a gradient at Ga didn't settle.", "The gradient at Ga didn't settle, since its Vzz of about −2.42 changes by 0.87 on a coarser mesh of k-points.", "Vzz at other sites: Ca +0.20 (with η = 0.90, so of unsure sign), Ag1 −6.34 (with η = 0.83, so of unsure sign), Ag2 −5.90, Ag3 +2.95 (with η = 0.91, so of unsure sign).", "At another element's site that isn't called unsure, a coarser mesh of k-points may change the gradient by up to a quarter, or by 0.04 × 10²¹ V/m² where it is small."]}, "run_times": {"this_property": ["r²SCAN single point with electric field gradients, 2 runs (13 atoms): 18 s (360 k-points) and 23 s (768 k-points) on 16 vCPUs (Intel Xeon)."]}}